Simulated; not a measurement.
{"formula": "RbAgTiBr6", "space_group": "P312", "property": "relaxed structure and formation energy", "method": {"name": "r²SCAN+rVV10", "program": "dft"}, "notes": ["The hull is built from a list of measured and predicted phases of these elements, in the same method. Most of those were relaxed by a learned potential and then loosely by DFT, which in a few left the potential's cell as it was.", "In our tests the cohesive energies of 22 transition metals missed by 0.4 eV per atom on average, and a compound carries its elements' errors in proportion.", "Our list of phases has no other structure of this formula, so none was compared.", "r²SCAN+rVV10 puts Cu's and Ag's filled d levels too high, so such a compound's gap is typically 1 to 2 eV too narrow, and can close."], "values": {"formation_energy_eV_per_atom": -1.246, "energy_above_hull_meV_per_atom": 77, "cohesive_energy_eV_per_atom": 3.22, "band_gap_eV": 1.06, "gap_is_direct": false, "least_direct_gap_eV": 1.1, "density_g_per_cm3": 3.93, "volume_Å3_per_atom": 33.87, "magnetic_order": "none", "dimensions_of_bonding": 3, "is_polar": false, "nearest_neighbours_Å": {"Ti–Br": 2.52, "Ag–Br": 2.83, "Rb–Br": 3.35}, "neighbours": {"Rb": "6 Br at 3.35 Å [RbBr₆ octahedron, angles 87 to 98°]", "Ag": "6 Br at 2.83 Å [AgBr₆ octahedron, angles 75 to 96°]", "Ti": "6 Br at 2.52 Å [TiBr₆ octahedron, angles 86 to 96°]", "Br": "1 Ti at 2.52 Å, 1 Ag at 2.83 Å (Ti–Br–Ag 100°) and 1 Rb at 3.35 Å"}, "lowest_mixture_of_other_formulas": [{"formula": "Rb2TiBr6", "space_group": "Fm-3m", "share_of_atoms": 0.5, "formation_energy_eV_per_atom": -1.71, "structure_is_by_analogy": true}, {"formula": "TiBr4", "space_group": "C2/c", "share_of_atoms": 0.278, "formation_energy_eV_per_atom": -1.336, "structure_is_by_analogy": true}, {"formula": "AgBr", "space_group": "Fm-3m", "share_of_atoms": 0.222, "formation_energy_eV_per_atom": -0.436, "structure_is_from": "the Materials Project"}], "energy_above_that_mixture_meV_per_atom": 77}, "structure": {"cell": {"a": 7.093, "c": 6.997}, "sites": [["Rb", "1a", 0, 0, 0], ["Ag", "1d", "1/3", "2/3", 0.5], ["Ti", "1f", "2/3", "1/3", 0.5], ["Br", "6l", 0.3924, 0.0336, 0.7109]], "relaxed_in": "r²SCAN+rVV10", "before_relaxation": {"source": "a calculated one from the Alexandria database", "space_group": "C2", "cell": {"a": 7.079, "b": 13.036, "c": 7.266, "beta": 94.12}, "sites": [["Rb", "2a", 0, 0, 0], ["Ag", "2b", 0, 0.3504, 0.5], ["Ti", "2b", 0, 0.6718, 0.5], ["Br", "4c", 0.1439, 0.5359, 0.3144], ["Br", "4c", 0.1718, 0.8129, 0.3098], ["Br", "4c", 0.2279, 0.1949, 0.2664]]}}, "notes_on_the_results": {"notes": ["DFT reaches this structure both by itself and after a learned potential has taken the relaxation's first steps. No distortion of lower symmetry was looked for, except any that an order of spins or orbitals brings, so the crystal may be unstable against one.", "The crystal's relaxation began in space group C2 with 9 atoms in the primitive cell, and ended within 0.03 Å of the higher symmetry of space group P312.", "Through its 6 Br, Ag shares edges with 3 Ti. Through its 6 Br, Ti shares edges with 3 Ag. That count leaves out Rb.", "The formation energy is relative to bcc Rb, fcc Ag, ω-Ti (lower in r²SCAN+rVV10 than its usual form) and solid Br₂.", "The TiBr₄ in the mixture lies 3 meV per atom below a measured form, which is in space group Pa-3 (COD 1535632).", "No moments survive from a start with parallel spins.", "The band gap is indirect, from a point near k = (0, 0, 0.33) to Γ. At their nearest, the two edges' k-points lie 0.30 Å⁻¹ apart. The least direct gap lies at a point near k = (0, 0, 0.13). Here k is in the reciprocal axes of the conventional cell."], "on_the_method": {"known_error": "On compounds with a large volume per atom in our tests, it missed measured formation enthalpies by 0.06 eV per atom and volumes by 1.7% on average. Its competing phases and elements may have used any of our builds. Put on one zero, their energies agreed within 0.13 meV per atom in nine of ten, but about one magnetic run in fifty ended in another state."}}, "run_times": {"relaxation_and_ground_state": ["The learned potential PET-MAD, first guess at the structure, which DFT may not use (9 atoms): 16 s on 4 vCPUs (AMD EPYC).", "r²SCAN+rVV10 single point, 2 runs (9 atoms, 36 k-points, spin-polarised): 38 to 41 s each on 4 vCPUs (Intel Xeon).", "r²SCAN+rVV10 relaxation, 3 runs (9 atoms): from 9 s (128 k-points, 2 steps) to 24 s (60 k-points, 9 steps) on 16 vCPUs (Intel Xeon), summing to 43 s.", "r²SCAN+rVV10 relaxation (9 atoms, 3×3×3 k-mesh, 7 steps): 40 s on 4 vCPUs (Intel Xeon).", "r²SCAN+rVV10 single point with band energies (9 atoms, 32 k-points, bands at 77 k-points): 11 s on 16 vCPUs (Intel Xeon).", "r²SCAN+rVV10 single point with band energies (9 atoms, 32 k-points, bands at 25 k-points): 29 s on 4 vCPUs (Intel Xeon).", "Together these used 25 vCPU-minutes."]}}